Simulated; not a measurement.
{"formula": "Pd5Pt6Bi", "space_group": "Immm", "property": "orbital make-up of the electronic states", "method": {"name": "r²SCAN, with Löwdin's projections of the states", "program": "our DFT code", "known_error": "In our tests on 61 crystals, our DFT code and VASP agreed within 0.05 eV on a centre and 1 point on a share nine times in ten, but another choice of orbitals often changes a share by 10 to 60% of itself, and typically moves a centre by 0.1 eV, or by 0.3 for an early metal's d and 0.7 for a metal's p."}, "notes": ["Our DFT code projects the states on free atoms' orbitals, made orthogonal by Löwdin's method, and our own script averages over energy, so counts and shares are approximate.", "A shell's centre is the mean energy of the middle 80% of its filled states, over all its element's atoms, and its marks are the means around their 10% and 90% points. Its count includes its share of the bonds, so a formally empty shell has one too.", "Energies are from the Fermi level, and states are counted down to −12 eV, or −17 for Bi 6s and Bi 6p. A shell may have gaps between its marks, so its centre is a mean and needn't be a level. Weight in a distant band can pull a mark far out, and the centre too.", "Densities of states are of both spins, and are converged to about 5%, except beside narrow peaks and in dips. Those at the Fermi level are averaged over about 0.1 eV, so beside a steep edge they take in its tail.", "The rest of the states lies in shells that aren't named, such as most elements' outer s, or in no orbital, as between the atoms. Most metals' empty p shells aren't projected on, so their neighbours' counts and shares take in part of that weight.", "These states are calculated without spin–orbit coupling, which would split Bi 6p and Pt 5d."], "values": {"filled_shells": {"Pd 4d": {"electrons_per_atom": 9.3, "centre_eV": -2.68, "lower_mark_eV": -5.0, "upper_mark_eV": -0.5}, "Pt 5d": {"electrons_per_atom": 9.0, "centre_eV": -2.95, "lower_mark_eV": -5.2, "upper_mark_eV": -0.6}, "Bi 6s": {"electrons_per_atom": 1.7, "centre_eV": -11.51, "lower_mark_eV": -12.8, "upper_mark_eV": -2.6}, "Bi 6p": {"electrons_per_atom": 2.9, "centre_eV": -5.08, "lower_mark_eV": -7.1, "upper_mark_eV": -1.7}}, "states_at_the_fermi_level_per_eV_per_atom": 1.35, "mean_states_per_eV_per_atom_in_ranges_from_the_fermi_level": {"−1.5 to 0 eV": 1.5, "−0.3 to 0 eV": 1.66, "0 to 0.3 eV": 0.83, "0 to 1.5 eV": 0.46}, "shares_at_the_fermi_level_percent": {"Pt 5d": 52, "Pd 4d": 39, "Bi 6s": 1, "Bi 6p": 1, "the rest": 6}, "states_at_the_fermi_level_per_eV_per_atom_of_its_element": {"Pd 4d": 1.27, "Pt 5d": 1.41, "Bi 6s": 0.22, "Bi 6p": 0.19}}, "structure": {"cell": {"a": 4.013, "b": 8.132, "c": 11.637}, "sites": [["Pd", "2a", 0, 0, 0], ["Pd", "4i", 0, 0, 0.3348], ["Pd", "4j", 0.5, 0, 0.169], ["Pt", "4h", 0, 0.2652, 0.5], ["Pt", "8l", 0, 0.2449, 0.1694], ["Bi", "2d", 0.5, 0, 0.5]], "relaxed_in": "r²SCAN", "starting_structure": "a calculated one from the Alexandria database"}, "ground_state": {"method": "r²SCAN", "program": "our DFT code", "energy_above_hull_meV_per_atom": 53, "magnetic_order": "none"}, "notes_on_the_results": {"notes": ["Within 1.5 eV of the Fermi level the density of states, per eV and atom and averaged over about 0.1 eV, is highest (1.77) at −0.30 eV. Within 1.5 eV of the Fermi level it is lowest (0.29) at +1.00 eV."]}, "run_times": {"this_property": ["Our DFT code, r²SCAN single point with density of states (12 atoms, 10×10×10 k-mesh, 18×18×18 k-mesh for the density of states): 3.8 min on 16 vCPUs (Intel Xeon)."]}}